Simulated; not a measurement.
{"series": "Exchange of hydroxide, oxide or water for C₆H₆O₂, to give Ge(IV) with n × catecholate, at a net charge of −1", "what_changes": "the number of ligands, n", "about": "These values are gathered from the members' own records, and the series may have further members that aren't given here. A pair of members is compared in the methods that have both. The methods disagree on it if two put it in opposite orders, each by more than any stated margin, and it's otherwise too close to tell if one is within that margin. Signs are counted likewise. A percentage is null where the mean size is within the margin. Agreement between methods doesn't show that they're right.", "quantities": [{"quantity": "log₁₀ K of exchange, with 12 outer waters", "methods_and_checks": ["Single points in def2-TZVPD and SMD water, with any CCSD(T) in a local approximation (DLPNO) and near its basis limit, on B3LYP-D4's structures and vibrations of the lowest forms that a learned potential proposed, at 25 °C. Any CCSD(T) has ωB97M-V's outer waters. All methods share their arrangements, which scatter by about 6 kJ/mol a solute, so small differences between members may be chance. We found too few measured constants of this sort to check it. As a rough guide, this is the check of our binding constants. Against 553 binding constants that were measured, or follow from measured constants, ωB97M-V's values with 12 outer waters were 2.5 powers of ten off on average (50% of their mean size), with a mean error of +1.8."], "members": [{"member": "n = 1", "note": "[Ge(OH)₅]⁻ + C₆H₆O₂ ⇌ [Ge(C₆H₄O₂)(OH)₃]⁻ + 2 H₂O.", "ωB97M-V": 6.0, "PBE0-D3(BJ)": 7.6, "r²SCAN-D4": 6.3, "CCSD(T)": 7.0}, {"member": "n = 2", "note": "[Ge(C₆H₄O₂)(OH)₃]⁻ + C₆H₆O₂ ⇌ [Ge(C₆H₄O₂)₂(OH)(H₂O)]⁻ + H₂O.", "ωB97M-V": 7.1, "PBE0-D3(BJ)": 7.2, "r²SCAN-D4": 7.6}], "agreement": {"margin": 0.5, "all methods": {"on_each_member's_sign": {"agree": 2, "disagree": 0}, "on_each_pair's_order": {"agree": 0, "disagree": 0, "too_close_to_tell": 1}}, "PBE0-D3(BJ) against ωB97M-V": {"on_each_member's_sign": {"agree": 2, "disagree": 0}, "on_each_pair's_order": {"agree": 0, "disagree": 0, "too_close_to_tell": 1}, "mean_difference": 0.85, "mean_absolute_difference_as_percent_of_the_mean_size": 13.0, "mean_absolute_difference_in_changes_between_members_as_percent_of_their_mean_size": 136.4}, "r²SCAN-D4 against ωB97M-V": {"on_each_member's_sign": {"agree": 2, "disagree": 0}, "on_each_pair's_order": {"agree": 1, "disagree": 0}, "mean_difference": 0.4, "mean_absolute_difference_as_percent_of_the_mean_size": 6.1, "mean_absolute_difference_in_changes_between_members_as_percent_of_their_mean_size": 18.2}}}, {"quantity": "log₁₀ K of exchange, with no outer waters", "methods_and_checks": ["Single points in def2-TZVPD and SMD water, with any CCSD(T) in a local approximation (DLPNO) and near its basis limit, on B3LYP-D4's structures and vibrations of the lowest forms that a learned potential proposed, at 25 °C. Each species' form was chosen by ωB97M-V, allowing for outer waters, and so needn't be its lowest without them, or in another method. We found too few measured constants of this sort to check it. As a rough guide, this is the check of our binding constants. Against 553 binding constants that were measured, or follow from measured constants, ωB97M-V's values with no outer waters were 9.3 powers of ten off on average (185% of their mean size), with a mean error of +9.3."], "members": [{"member": "n = 1", "note": "[Ge(OH)₅]⁻ + C₆H₆O₂ ⇌ [Ge(C₆H₄O₂)(OH)₃]⁻ + 2 H₂O.", "ωB97M-V": 8.5, "PBE0-D3(BJ)": 9.0, "r²SCAN-D4": 8.7, "LC-ωPBE-D3(BJ)": 9.2, "CCSD(T)": 9.5}, {"member": "n = 2", "note": "[Ge(C₆H₄O₂)(OH)₃]⁻ + C₆H₆O₂ ⇌ [Ge(C₆H₄O₂)₂(OH)(H₂O)]⁻ + H₂O.", "ωB97M-V": 1.4, "PBE0-D3(BJ)": 0.7, "r²SCAN-D4": 2.0, "LC-ωPBE-D3(BJ)": 0.8}], "agreement": {"margin": 0.5, "all methods": {"on_each_member's_sign": {"agree": 2, "disagree": 0}, "on_each_pair's_order": {"agree": 1, "disagree": 0}}, "PBE0-D3(BJ) against ωB97M-V": {"on_each_member's_sign": {"agree": 2, "disagree": 0}, "on_each_pair's_order": {"agree": 1, "disagree": 0}, "mean_difference": -0.1, "mean_absolute_difference_as_percent_of_the_mean_size": 12.1, "mean_absolute_difference_in_changes_between_members_as_percent_of_their_mean_size": 16.9}, "r²SCAN-D4 against ωB97M-V": {"on_each_member's_sign": {"agree": 2, "disagree": 0}, "on_each_pair's_order": {"agree": 1, "disagree": 0}, "mean_difference": 0.4, "mean_absolute_difference_as_percent_of_the_mean_size": 8.1, "mean_absolute_difference_in_changes_between_members_as_percent_of_their_mean_size": 5.6}, "LC-ωPBE-D3(BJ) against ωB97M-V": {"on_each_member's_sign": {"agree": 2, "disagree": 0}, "on_each_pair's_order": {"agree": 1, "disagree": 0}, "mean_difference": 0.05, "mean_absolute_difference_as_percent_of_the_mean_size": 13.1, "mean_absolute_difference_in_changes_between_members_as_percent_of_their_mean_size": 18.3}}}, {"quantity": "the product's shortest bond from the centre to that ligand, in Å", "methods_and_checks": ["B3LYP-D4 in C-PCM water, with no outer waters. Each species' form was chosen by ωB97M-V, allowing for outer waters, and so needn't be its lowest without them, or in another method."], "members": [{"member": "n = 1", "note": "In [Ge(C₆H₄O₂)(OH)₃]⁻.", "B3LYP-D4": 1.87}, {"member": "n = 2", "note": "In [Ge(C₆H₄O₂)₂(OH)(H₂O)]⁻.", "B3LYP-D4": 1.89}]}]}